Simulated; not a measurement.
{"formula": "Sr2Pd3CuSi4", "space_group": "P-4m2", "property": "optical response and colour of a metal", "method": {"name": "r²SCAN", "program": "dft", "known_error": "In our tests on 21 metals, its reflectance near 633 nm missed the measured one by 4 percentage points in the median, but by 19 to 28 in copper, TiN and AuAl₂, and in an earlier test by 38 in VN."}, "notes": ["The spectrum is that of independent particles, without local fields or spin–orbit coupling. The free electrons' damping isn't calculated, but taken as 0.1 eV. The transitions between bands are smeared by 0.1 eV, and their lifetimes, which would smooth peaks and dips, are left out.", "A reflectance is a flat surface's at normal incidence, and the colour is that of its mirror reflection in daylight. They and ε are means over polarisations. The film is free-standing and has that mean ε, and the sunlight is AM1.5G. The sphere is far smaller than the wavelength, and a value for a range is a mean over photon energy.", "The lowest plasmon is taken as the first energy at which ε₁ rises through zero with an ε₂ under 2, or under 5 if that zero is sharp. The strongest peak of energy loss can lie far higher. Over 8 eV ε₁ often grazes zero, so the plasmon can be many eV wide, and another zero could have counted. Its energy hasn't been tested against measurement."], "structure": {"cell": {"a": 4.26, "c": 10.068}, "sites": [["Sr", "2g", 0, 0.5, 0.2499], ["Pd", "1a", 0, 0, 0], ["Pd", "2g", 0, 0.5, 0.624], ["Cu", "1b", 0.5, 0.5, 0], ["Si", "1c", 0.5, 0.5, 0.5], ["Si", "1d", 0, 0, 0.5], ["Si", "2g", 0, 0.5, 0.8783]], "relaxed_in": "r²SCAN", "starting_structure": "a calculated one from the Alexandria database"}, "values": {"unscreened_plasma_energy_of_free_electrons_eV": 5.14, "least_unscreened_plasma_energy_over_polarisations_eV": 3.95, "polarisation_of_plasmon_and_onset": "across c", "lowest_plasmon_eV": 14.76, "interband_onset_eV": null, "reflectance_percent": {"450 nm": 48, "550 nm": 65, "633 nm": 71, "650 nm": 72}, "permittivity_at_633_nm": {"ε1": -12, "ε2": 10}, "interband_ε2": {"0.5 eV": 57, "0.75 eV": 48, "1 eV": 30, "1.25 eV": 23, "1.5 eV": 17, "2 eV": 9.4, "3 eV": 4.7, "5 eV": 6.2}, "plasmonic_quality_−ε1/ε2_at_633_nm": 1.1, "colour_CIELAB": {"L*": 84, "a*": -1, "b*": 15, "C*": 15}, "sunlight_absorbed_by_an_opaque_piece_percent": 32, "daylight_through_a_10_nm_film_percent": 43, "width_of_hyperbolic_range_eV": 0.0, "absorption_of_a_small_sphere_in_water_um2_per_um3": {"400 to 700 nm": 37, "700 to 1350 nm": 4.7}, "mean_interband_ε2_from_800_to_2500_nm": 34}, "ground_state": {"method": "r²SCAN", "program": "dft", "energy_above_hull_meV_per_atom": 47, "magnetic_order": "none"}, "notes_on_the_results": {"notes": ["The free electrons' plasma energy is 5.14 eV (5.6 across c and 3.9 along c). The plasmon is given for light polarised across c, where the crystal conducts best. That polarisation's ε₁ first rises through zero at 3.18 eV, but with an ε₂ of 5.9 that is too damped to count as a plasmon. The lowest zero that is sharp, or has little loss, is the plasmon at 14.76 eV. By axis, the lowest plasmons are: none under 8 eV (a zero at 3.18 eV is too damped) across c and 3.17 eV along c.", "Up to 8 eV, the mean ε₂ of the transitions between bands has a local peak of 6.8 at 4.7 eV. For light polarised across c, the ε₂ of the transitions between bands is already over 1 at 0.3 eV, the lowest energy that is looked at, so no onset is given. A clear window, in which it stays under 1 just above the plasmon, is looked for only where the plasmon lies under 5 eV.", "Between 0.5 and 5 eV, a small sphere of it in water absorbs with its most prominent peak at 2.84 eV, where its cross-section for each volume is 62 μm² per μm³ and ε is −2.9 + 3.1i for the polarisation that absorbs most. The sphere's plasmon needs ε₁ near −3.5 and a small ε₂.", "From 5.69 eV to 6.16 eV, ε₁ is negative for one polarisation and positive for another, and that is the widest of several such stretches. But to count as hyperbolic it has to be larger in size than ε₂ in both, and no such range is 0.05 eV wide. Within that stretch it comes nearest at 5.82 eV, where ε is 0.49 + 5.9i across c and −0.57 + 6.8i along c."]}, "run_times": {"this_property": ["r²SCAN single point with independent-particle optics (10 atoms, 294 k-points, 147-point k-mesh for the optics, 137 bands, k·p interpolation between the k-points): 97 s on 4 vCPUs (Intel Xeon)."]}}